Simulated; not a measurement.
{"formula": "ZrWSi", "space_group": "Pnma", "property": "electric field gradients and quadrupole couplings", "method": {"name": "r²SCAN", "program": "dft", "known_error": "In our tests on 74 crystals, 83 quadrupole couplings of various elements lay typically 10% from the measured ones, and within 25% four times in five, though small ones can be far off."}, "notes": ["The gradients are for atoms at rest. Vzz is the tensor's principal value of largest size. A coupling is the size of eQVzz/h, for the isotope's tabulated quadrupole moment Q (Stone, IAEA, INDC(NDS)-0833, 2021).", "Spin–orbit coupling is left out, which can move the gradients at and beside W. In our tests it moved some heavy elements' by next to nothing, and Bi's in Bi₂Se₃ by over half.", "We haven't compared a gradient at W with measurement, so the known error doesn't cover it."], "caution": "Some of these results are doubtful; see the notes after them.", "values": {"sites": {"Zr": {"Vzz_1e21_V_per_m2": 2.92, "asymmetry": 0.23, "Vzz_axis": "at 49° to its shortest bond (to Si)", "isotope": "91Zr", "quadrupole_coupling_size_MHz": 12.4, "highest_NQR_line_MHz": 3.69}, "W": {"Vzz_1e21_V_per_m2": -18.6, "asymmetry": 0.77}, "Si": {"Vzz_1e21_V_per_m2": -1.17, "asymmetry": 0.27}}}, "structure": {"cell": {"a": 6.951, "b": 3.544, "c": 8.202}, "sites": [["Zr", "4c", 0.0407, 0.25, 0.167], ["W", "4c", 0.1305, 0.25, 0.5591], ["Si", "4c", 0.2573, 0.25, 0.8598]], "relaxed_in": "r²SCAN", "starting_structure": "a calculated one, made by putting other elements into a structure from the Materials Project or the Crystallography Open Database and relaxing it with the learned potential PET-OMat"}, "ground_state": {"method": "r²SCAN", "program": "dft", "energy_above_hull_meV_per_atom": 0, "magnetic_order": "none"}, "notes_on_the_results": {"notes": ["At W and Si, a coarser mesh of k-points may change the gradient by up to a quarter, or by 0.04 × 10²¹ V/m² where it is small."]}, "run_times": {"this_property": ["r²SCAN single point with electric field gradients (12 atoms, 924 k-points): 11 s on 16 vCPUs (AMD EPYC).", "r²SCAN single point with electric field gradients (12 atoms, 432 k-points): 25 s on 4 vCPUs (AMD EPYC).", "Together these used 4.6 vCPU-minutes."]}}